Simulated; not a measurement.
{"formula": "Ba2PtZn3Ga4", "space_group": "P-4m2", "property": "orbital make-up of the electronic states", "method": {"name": "r²SCAN, with Löwdin's projections of the states", "program": "our DFT code", "known_error": "In our tests on 61 crystals, our DFT code and VASP agreed within 0.05 eV on a centre and 1 point on a share nine times in ten, but another choice of orbitals often changes a share by 10 to 60% of itself, and typically moves a centre by 0.1 eV, or by 0.3 for an early metal's d and 0.7 for a metal's p."}, "notes": ["Our DFT code projects the states on free atoms' orbitals, made orthogonal by Löwdin's method, and our own script averages over energy, so counts and shares are approximate.", "A shell's centre is the mean energy of the middle 80% of its filled states, over all its element's atoms, and its marks are the means around their 10% and 90% points. Its count includes its share of the bonds, so a formally empty shell has one too.", "In our tests against measurement (in arXiv:1505.05245 and arXiv:2007.11150), r²SCAN put the d states of Zn and Cd 1.6 to 3.2 eV too high.", "Energies are from the Fermi level, and states are counted down to −12 eV, or −17 for Ba 5p, Zn 3d, Ga 4s and Ga 4p. A shell may have gaps between its marks, so its centre is a mean and needn't be a level. Weight in a distant band can pull a mark far out, and the centre too.", "Densities of states are of both spins, and are converged to about 5%, except beside narrow peaks and in dips. Those at the Fermi level are averaged over about 0.1 eV, so beside a steep edge they take in its tail.", "The rest of the states lies in shells that aren't named, such as most elements' outer s, or in no orbital, as between the atoms. Most metals' empty p shells aren't projected on, so their neighbours' counts and shares take in part of that weight.", "The empty d shell of Ba is projected on for the shares, and not for the counts.", "The d shell of Ba is wide enough to take in part of the neighbours' states, so its weight at the Fermi level can be too high.", "These states are calculated without spin–orbit coupling, which would split Ba 5p and Pt 5d."], "structure": {"cell": {"a": 4.511, "c": 10.706}, "sites": [["Ba", "2g", 0, 0.5, 0.2463], ["Pt", "1a", 0, 0, 0], ["Zn", "1b", 0.5, 0.5, 0], ["Zn", "2g", 0, 0.5, 0.6292], ["Ga", "1c", 0.5, 0.5, 0.5], ["Ga", "1d", 0, 0, 0.5], ["Ga", "2g", 0, 0.5, 0.8863]], "relaxed_in": "r²SCAN", "starting_structure": "a calculated one from the Alexandria database"}, "values": {"filled_shells": {"Ba 5p": {"electrons_per_atom": 6.0, "centre_eV": -13.4, "lower_mark_eV": -13.6, "upper_mark_eV": -12.4}, "Pt 5d": {"electrons_per_atom": 9.1, "centre_eV": -3.26, "lower_mark_eV": -4.6, "upper_mark_eV": -1.7}, "Zn 3d": {"electrons_per_atom": 10.0, "centre_eV": -7.39, "lower_mark_eV": -7.7, "upper_mark_eV": -7.1}, "Ga 4s": {"electrons_per_atom": 1.5, "centre_eV": -6.08, "lower_mark_eV": -8.5, "upper_mark_eV": -1.9}, "Ga 4p": {"electrons_per_atom": 2.8, "centre_eV": -2.5, "lower_mark_eV": -7.2, "upper_mark_eV": -0.4}}, "states_at_the_fermi_level_per_eV_per_atom": 0.41, "mean_states_per_eV_per_atom_in_ranges_from_the_fermi_level": {"−1.5 to 0 eV": 0.48, "−0.3 to 0 eV": 0.44, "0 to 0.3 eV": 0.5, "0 to 1.5 eV": 0.37}, "shares_at_the_fermi_level_percent": {"Ga 4p": 48, "Ba 5d": 28, "Pt 5d": 7, "Ga 4s": 5, "Zn 3d": 1, "the rest": 12}, "states_at_the_fermi_level_per_eV_per_atom_of_its_element": {"Ba 5d": 0.57, "Pt 5d": 0.29, "Zn 3d": 0.013, "Ga 4s": 0.048, "Ga 4p": 0.49}}, "ground_state": {"method": "r²SCAN", "program": "our DFT code", "energy_above_hull_meV_per_atom": 59, "magnetic_order": "none"}, "notes_on_the_results": {"notes": ["Within 1.5 eV of the Fermi level the density of states, per eV and atom and averaged over about 0.1 eV, is highest (0.60) at −0.95 eV. It stays above half of that from −1.98 to +1.08 eV, which reaches beyond those 1.5 eV. Within 1.5 eV of the Fermi level it is lowest (0.18) at the upper end of that range."]}, "run_times": {"this_property": ["Our DFT code, r²SCAN single point with density of states, 2 runs (10 atoms, 256 k-points, 1,350-point k-mesh for the density of states): 36 to 40 s each on 16 vCPUs (AMD EPYC).", "Of these, the runs added for the analysis of the shells (methods run: r²SCAN) used 9.6 vCPU-minutes.", "Of these, the runs added for the analysis of the Fermi level (methods run: r²SCAN) used 11 vCPU-minutes.", "A calculation may also rest on runs that weren't added for it."]}}